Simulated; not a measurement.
{"formula": "Sr4As", "space_group": "Pm-3m", "property": "orbital make-up of the electronic states", "method": {"name": "r²SCAN+rVV10, with Löwdin's projections of the states", "program": "our DFT code", "known_error": "In our tests on 61 crystals, our DFT code and VASP agreed within 0.05 eV on a centre and 1 point on a share nine times in ten, but another choice of orbitals often changes a share by 10 to 60% of itself, and typically moves a centre by 0.1 eV, or by 0.3 for an early metal's d and 0.7 for a metal's p."}, "notes": ["Our DFT code projects the states on free atoms' orbitals, made orthogonal by Löwdin's method, and our own script averages over energy, so counts and shares are approximate.", "A shell's centre is the mean energy of the middle 80% of its filled states, over all its element's atoms, and its marks are the means around their 10% and 90% points. Its count includes its share of the bonds, so a formally empty shell has one too.", "Energies are from the Fermi level, and states are counted down to −17 eV. A shell may have gaps between its marks, so its centre is a mean and needn't be a level. Weight in a distant band can pull a mark far out, and the centre too.", "Densities of states are of both spins, and are converged to about 5%, except beside narrow peaks and in dips. Those at the Fermi level are averaged over about 0.1 eV, so beside a steep edge they take in its tail.", "The rest of the states lies in shells that aren't named, such as most elements' outer s, or in no orbital, as between the atoms. Most metals' empty p shells aren't projected on, so their neighbours' counts and shares take in part of that weight.", "The empty d shell of Sr is projected on for the shares, and not for the counts.", "The d shell of Sr is wide enough to take in part of the neighbours' states, so its weight at the Fermi level can be too high."], "caution": "The crystal's structure or ground state is in some doubt; see the notes after the results.", "values": {"filled_shells": {"As 4s": {"electrons_per_atom": 1.9, "centre_eV": -10.38, "lower_mark_eV": -10.6, "upper_mark_eV": -8.2}, "As 4p": {"electrons_per_atom": 5.0, "centre_eV": -2.33, "lower_mark_eV": -3.1, "upper_mark_eV": -1.4}}, "states_at_the_fermi_level_per_eV_per_atom": 0.6, "mean_states_per_eV_per_atom_in_ranges_from_the_fermi_level": {"−1.5 to 0 eV": 0.51, "−0.3 to 0 eV": 0.42, "0 to 0.3 eV": 0.86, "0 to 1.5 eV": 1.27}, "shares_at_the_fermi_level_percent": {"Sr 4d": 66, "As 4p": 5, "the rest": 29}, "states_at_the_fermi_level_per_eV_per_atom_of_its_element": {"Sr 4d": 0.5, "As 4s": 0.004, "As 4p": 0.15}}, "structure": {"cell": {"a": 6.17}, "sites": [["Sr", "1a", 0, 0, 0], ["Sr", "3c", 0, 0.5, 0.5], ["As", "1b", 0.5, 0.5, 0.5]], "relaxed_in": "r²SCAN+rVV10", "starting_structure": "a calculated one from the Alexandria database"}, "ground_state": {"method": "r²SCAN+rVV10", "program": "our DFT code", "energy_above_hull_meV_per_atom": 115, "magnetic_order": "ferromagnetic", "kind_of_order_is_decided_in_this_method": false}, "notes_on_the_results": {"notes": ["Within 1.5 eV of the Fermi level the density of states, per eV and atom and averaged over about 0.1 eV, is highest (2.39) at +0.80 eV. It stays above half of that from +0.48 to +1.03 eV. Within 1.5 eV of the Fermi level it is lowest (0.17) at −1.05 eV.", "The remaining notes are on the crystal's structure and ground state.", "The magnetic order is undecided, since the lowest states are too close to rank with confidence. DFT often gives a metal weak moments that the real one lacks, so this one's may not be real."]}, "run_times": {"this_property": ["Our DFT code, r²SCAN+rVV10 single point with density of states, 4 runs (5 atoms, 11×11×11 k-mesh for the density of states, spin-polarised): from 11 s (6×6×6 k-mesh) to 57 s (9×9×9 k-mesh) on 16 vCPUs, summing to 2.2 min.", "Of these, the runs added for the analysis of the shells (methods run: r²SCAN+rVV10) used 22 vCPU-minutes.", "Of these, the runs added for the analysis of the Fermi level (methods run: r²SCAN+rVV10) used 12 vCPU-minutes.", "A calculation may also rest on runs that weren't added for it."]}}